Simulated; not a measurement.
{"step": "SiHCl3* → SiCl3* + H*", "face": "CoSi₂(111)", "about": "Part of a network of reactions for the thermal atomic layer deposition of CoSi2 on itself. The slab was cut from the crystal at rev-vdW-DF2's lattice (a = 5.349 Å), and is 10.7 Å thick, with its lowest 50% of atoms held and Si outermost. In rev-vdW-DF2 it had the lowest surface energy of 18 endings of 9 low-index faces that aren't polar, each in its smallest cell, at chemical potentials midway between those of the film's equilibria with its two neighbouring solids. In rev-vdW-DF2's tests of this slab with Cl, CO and an adatom, a finer k-mesh than the energies' moved an energy of adsorption by up to 0.02 eV (1.6%), a wider cell (where the site was the same) by 0.01 eV (1.2%), and more held layers by 0.09 eV (7.5%), where the percentages are of those energies' mean size.", "method": "Plane-wave PAW DFT in our DFT code. rev-vdW-DF2 made the structures and vibrations, from starts that learned potentials proposed, and r²SCAN+rVV10, optB88-vdW and RPBE are single points on those structures. optB88-vdW is close kin to rev-vdW-DF2, so their agreement shows little, and RPBE has no dispersion, so it binds large fragments too weakly. A star marks what is adsorbed. Each fragment is alone in its cell on a clean face, where a film that grows is crowded and rough. Energies are electronic, with no zero-point energy unless they say so. The slab is Co36Si72, with its lowest 54 atoms held, in a cell of 1.12 nm² by 27.5 Å, with a dipole correction. Its k-mesh is 2×2 shifted for structures and 3×3 shifted for energies, which are extrapolated from a Gaussian smearing of 0.2 eV. Each energy had a search for lower electronic states. rev-vdW-DF2's also tested for a magnet, and the other methods have spin only where it found one. Wavenumbers are with the slab held still, so by the reduced mass the stretch of a bond to one of its atoms is too low, by up to about half where that atom is much the lighter. Reactants and products are each at their lowest found, and apart, from runs that aren't among those timed here. For a metal complex that any cycle doses, a whole silane, H2, O2, O3 and N2O, that is only among the forms in which it lands from the gas. Free molecules and solids were relaxed in rev-vdW-DF2 too, in cells and meshes of their own, and each method has one cutoff for them and the slab. Atoms count as bonded within 1.22 times the sum of their covalent radii plus 0.1 Å, and hollows of different stacking aren't told apart.", "search": "The learned potential PET-MAD began 18 scans and 40 guesses with the bonds half made, and refined the lowest, which it also tried at 24 other places. Another learned potential climbed from 32 copies of the lowest tops. DFT tried 2 of the lowest paths, and a lower one may exist. Moves between sites and conformers are taken to be faster than the step. One calculator jumped between all these structures, which is the likely cause of any warning on its trajectory's energy.", "known_errors": ["Against 15 barriers of small molecules on Ru, Rh, Ir and NiAl, derived from measurements (three are those of functionals that match molecular beams, one of them RPBE), the mean absolute error was 0.41 eV (46% of the mean size) in rev-vdW-DF2, 0.50 (55%) in r²SCAN+rVV10, 0.35 (39%) in optB88-vdW and 0.16 (18%) in RPBE. On average rev-vdW-DF2 put the 7 from the gas 0.56 eV (77%) too low, the 5 splittings on the surface 0.29 eV (31%) too low and the 3 recombinations 0.28 eV (22%) too high. In rev-vdW-DF2, 29 differences between them of over 0.2 eV (0.87 on average) were 58% off, and 86% had the right sign. So rev-vdW-DF2 missed our pass mark (0.2 eV and 25%, with differences under 50% off and 85% right in sign). RPBE met it. Trends between faces are barely tested. No measured case had a halogen, a precursor or a large ligand, or was on Mo or a silicide.", "A random 162 steps were searched again on PET-MAD alone, about three times as hard and from another seed. In rev-vdW-DF2 its top was over 0.1 eV lower (about 14% of a typical barrier) in 24, and that much higher in 11. Only 10 of the lower ones were converged saddles that lead to the products, and those were at most 0.5 eV lower.", "As a test of the program alone, VASP made r²SCAN+rVV10 single points on the same structures for 1099 steps of smaller fragments without spin. Its barriers differed from our DFT code's by a mean 0.004 eV (0.6% of their mean size), and by at most 0.03."], "outcome": "The top is a saddle that was converged on DFT's forces, with a negative curvature along its mode. DFT relaxations from its two sides gave the structures before and after it. Those could stop at 0.05 eV/Å, so either may be a shelf and no true minimum.", "top_above_the_reactants_eV": {"rev-vdW-DF2": 0.6, "r²SCAN+rVV10": 0.54, "optB88-vdW": 0.7, "RPBE": 0.72, "range": "0.18 eV, 28% of their mean size (0.16 eV without RPBE)"}, "top_above_the_free_molecule_eV": {"rev-vdW-DF2": 0.21, "r²SCAN+rVV10": 0.14, "optB88-vdW": 0.2, "RPBE": 0.95, "range": "0.81 eV, 216% of their mean size (0.07 eV without RPBE)", "signs": "agree"}, "reaction_energy_eV": {"rev-vdW-DF2": -1.03, "r²SCAN+rVV10": -1.23, "optB88-vdW": -0.86, "RPBE": -0.66, "range": "0.57 eV, 60% of their mean size (0.37 eV without RPBE)", "signs": "agree"}, "rates": {"about": "By transition-state theory, at kT/h over the highest in free energy of the top and the two sides, with no tunnelling, diffusion or count of equivalent paths. Where two fragments meet, a constant is per site, and is to be multiplied by both coverages. The adsorbate's atoms vibrate harmonically on a rigid slab, with imaginary modes and those under 50 cm⁻¹ raised to that, which understates the entropy of what is loosely bound.", "°C": [200, 300, 400], "forward": {"rev-vdW-DF2_zero_point_change_to_the_top_eV": -0.09, "rev-vdW-DF2_prefactor_over_the_top_at_300_°C_per_s": "1.5e+12", "log10_rate_constant_per_s": {"rev-vdW-DF2": [6.7, 7.7, 8.4], "r²SCAN+rVV10": [7.3, 8.2, 8.8], "optB88-vdW": [5.7, 6.9, 7.7], "RPBE": [5.4, 6.6, 7.5], "range": [1.9, 1.6, 1.3], "range_without_RPBE": [1.6, 1.3, 1.1]}}, "backward": {"rev-vdW-DF2_zero_point_change_to_the_top_eV": -0.04, "rev-vdW-DF2_prefactor_over_the_top_at_300_°C_per_s": "1.3e+13", "log10_rate_constant_per_s": {"rev-vdW-DF2": [-3.9, -0.9, 1.2], "r²SCAN+rVV10": [-5.4, -2.1, 0.2], "optB88-vdW": [-3.1, -0.2, 1.8], "RPBE": [-1.2, 1.3, 3.1], "range": [4.2, 3.4, 2.9], "range_without_RPBE": [2.3, 1.9, 1.6]}}, "from_the_gas": {"about": "Of an ideal gas that is trapped at every collision, and then either leaves or takes this step, on 15 sites a nm².", "collisions_per_site_and_s_at_10_Pa": [6900.0, 6300.0, 5800.0], "log10_chance_per_collision": {"rev-vdW-DF2": [-5.7, -5.2, -4.8], "r²SCAN+rVV10": [-4.9, -4.5, -4.3], "optB88-vdW": [-5.5, -5.1, -4.7], "RPBE": [-13.5, -11.6, -10.3], "range": [8.6, 7.1, 6.0], "range_without_RPBE": [0.8, 0.7, 0.5]}}}, "in_rev-vdW-DF2": {"apart": {"SiHCl3*": "no bond to the slab", "SiCl3*": "Si to 1 Co", "H*": "H to 1 Co and 1 Si"}, "along_the_path": {"before": {"eV_against_the_top_on_the_structures_mesh": -0.54, "parting_Si2–H3_Å": 1.48, "bonded": "no bond to the slab"}, "top": {"eV_against_the_top_on_the_structures_mesh": 0.0, "parting_Si2–H3_Å": 1.65, "bonded": "Si to 1 Si; H to 1 Si"}, "after": {"eV_against_the_top_on_the_structures_mesh": -1.15, "parting_Si2–H3_Å": 2.59, "bonded": "Si to 1 Si; H to 1 Co and 1 Si"}}, "at_the_top": {"bonds_to_the_slab_Å": {"Si2–Si(s)": [2.87], "H3–Si(s)": [1.81]}, "own_bonds_Å": {"Cl1–Si2": 2.05, "Si2–H3": 1.65, "Si2–Cl4": 2.05, "Si2–Cl5": 2.05}, "bader_charge_e": -0.19, "bader_charges_e": {"Cl1": -0.72, "Si2": 2.53, "H3": -0.57, "Cl4": -0.72, "Cl5": -0.72}, "work_function_eV": {"clean": 5.15, "with_it": 5.1}, "largest_move_of_a_slab_atom_Å": 0.1, "wavenumbers_cm-1": "365i 14 18 22 65 84 125 166 168 348 552 563 695 708 1088", "structure_Å": "Cl1 0.00 0.00 3.29; Si2 -1.69 1.00 2.71; H3 -2.24 1.31 1.18; Cl4 -1.60 2.92 3.43; Cl5 -3.32 0.00 3.45; Si(s) -1.12 0.67 -0.09"}}, "notes": ["SiHCl3* is taken as it lands from the gas, with no full bond from its Si to the slab. A form with one may be much lower, and may be the one in which it lands on another face.", "In RPBE the reactant lies above the free molecule at this structure, so that method's rates here mean little."], "run_times": ["a search for a fragment's poses with the learned potential PET-MAD (113 atoms): 475 s on 16 vCPUs (AMD EPYC).", "a search for a step's saddles with the learned potential PET-MAD (113 atoms): 3,967 s on 16 vCPUs (AMD EPYC).", "rev-vdW-DF2 search for a saddle and its ends in our DFT code, with the learned potential PET-MAD choosing the steps, 2 runs (113 atoms): 545 to 754 s each on 16 vCPUs (AMD EPYC, Intel Xeon).", "rev-vdW-DF2 relaxation of a slab in our DFT code (108 atoms): 32 s on 16 vCPUs (AMD EPYC).", "rev-vdW-DF2 single point on a slab in our DFT code, with a search for lower electronic states, 3 runs (108 to 113 atoms): 19 to 395 s each on 16 vCPUs (AMD EPYC).", "r²SCAN+rVV10 single point on a slab in our DFT code, with a search for lower electronic states, 2 runs (108 to 113 atoms): 115 to 386 s each on 16 vCPUs (AMD EPYC, Intel Xeon).", "optB88-vdW single point on a slab in our DFT code, with a search for lower electronic states, 2 runs (108 to 113 atoms): 45 to 65 s each on 16 vCPUs (AMD EPYC).", "RPBE single point on a slab in our DFT code, with a search for lower electronic states, 2 runs (108 to 113 atoms): 34 to 58 s each on 16 vCPUs (AMD EPYC).", "searches for saddles and their ends with a learned potential, and not DFT (113 atoms): 18 s on one shared H100.", "rev-vdW-DF2 force constants of an adsorbate by finite differences in our DFT code (113 atoms): 660 s on 16 vCPUs (AMD EPYC)."]}